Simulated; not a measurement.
{"material": "amorphous Ge₄₇Se₂₈Te₂₅", "family": "infrared chalcogenide glasses", "design": {"base": "Ge", "second": "Te", "second_percent": 25, "third": "Se", "third_percent": 28, "fourth": null, "fourth_percent": 0}, "nominal_atomic_percent": {"Ge": 47.0, "Se": 28.0, "Te": 25.0}, "method": "One cell of this glass, which learned potentials quenched from the melt and DFT then relaxed. One cell's values scatter about the glass's. The melts were cooled under a load, which was chosen to bring six trial glasses near their measured densities. So fast a quench leaves more disorder than a real glass has, and the composition may really crystallise or unmix. VASP then calculated the cells in r²SCAN+rVV10 at one k-point, without spin. A cell counts as relaxed if no force is over 0.15 eV/Å. A learned potential proposes how the ions follow a strain or a field, and directions in which it slides are pinned. That can leave one cell's modulus a fifth too high. The moduli are Voigt's averages, an upper bound. Neighbours are counted within 0.4 Å of the sum of their covalent radii but not across four-membered rings, and their means are over the atoms. The mean bond length averages each kind of bond's median. The formation energy is from the elements' crystals and molecules, whose runs had their own cutoff and k-meshes, with no correction. The electrons' responses are plain r²SCAN's. The spectrum is of independent electrons on a finer mesh, with the empty bands raised by HSE06's shift. Tauc's line is fitted where α is 100,000 to 400,000 per cm. The index is at 1550 nm, from that spectrum alone. The index leaves out the defects' absorption, below the Tauc gap or under 0.25 eV in r²SCAN. A nearly gapless cell's index can be a fifth from the others'.", "check_against_measurements": {"summary": "Against measurements on chalcogenide films and glasses, this method's mean error, and its root-mean-square error in a change, were: density 3% low and 4% (32 cases, and 1 with no value); Young's modulus 14% low and 20% (32 cases); index 7% high and 11% (18 cases); dielectric constant κ 4% high and 24% (8 cases, and 2 with no value); Tauc gap 22% low and 29% (27 cases). Over amorphous materials of all sorts, they were 1% high and 2% for 50 bond lengths, and 1% high and 13% for 53 coordination numbers. Between like materials the Tauc gap did no better than predicting no change. There were too few cases to judge dielectric constant κ. No formation energy or thermal conductivity was compared.", "properties": {"density": {"bar": "met", "least_change_taken_as_resolved": "10%"}, "Young's modulus": {"bar": "missed, with an error in a change of 20%, against a bar of 13% and 44% for predicting no change", "least_change_taken_as_resolved": "22%"}, "refractive index": {"bar": "missed, with an error in a change of 11%, against a bar of 3.5% and 22% for predicting no change", "least_change_taken_as_resolved": "13%"}, "mean bond length": {"bar": "missed, with an error in a change of 2.7% among films, against a bar of 2% and 22% for predicting no change", "least_change_taken_as_resolved": "4%"}, "mean coordination number": {"bar": "missed, with an error in a change of 13% (15% among films), against a bar of 10% and 69% for predicting no change", "least_change_taken_as_resolved": "17%"}}, "failed": {"Tauc gap, between like materials": "an error in a change of 29%, against a bar of 9% and 24% for predicting no change"}}, "atoms_in_the_cell": {"Ge": 47, "Se": 28, "Te": 25}, "density_g_per_cm3": 5.12, "youngs_modulus_gpa": 27.725, "mean_coordination": 2.94, "mean_bond_length_angstrom": 2.573, "formation_energy_ev_per_atom": -0.054, "static_dielectric_constant": 22.757, "refractive_index": 4.002, "tauc_gap_ev": 0.748, "bulk_modulus_gpa": 21.087, "shear_modulus_gpa": 10.823, "electronic_dielectric_constant": 12.681, "hse06_gap_between_levels_at_gamma_ev": 0.858, "failures": [], "structure_from_the_learned_potential": {"cubic_cell_side_angstrom": 14.117, "positions_angstrom": {"Ge": [[12.198, 10.253, 11.693], [13.438, 5.044, 5.861], [5.126, 8.748, 7.292], [10.451, 4.534, 0.65], [0.408, 9.764, 0.266], [2.39, 10.891, 3.776], [0.61, 13.679, 4.173], [0.416, 0.494, 8.236], [7.324, 13.414, 13.42], [5.743, 7.022, 13.164], [9.799, 3.039, 10.88], [13.25, 1.818, 12.753], [2.913, 6.406, 4.494], [5.123, 10.65, 10.929], [3.772, 4.433, 10.472], [2.207, 2.947, 6.123], [8.264, 13.739, 11.056], [5.448, 4.722, 2.753], [5.222, 2.484, 13.762], [9.548, 8.677, 0.517], [10.531, 6.83, 11.745], [13.889, 5.992, 0.75], [0.568, 2.506, 2.364], [6.631, 7.333, 4.363], [0.648, 13.393, 12.525], [5.457, 12.682, 9.224], [8.735, 3.186, 4.538], [13.175, 9.648, 2.367], [8.788, 1.927, 7.712], [1.986, 11.427, 13.374], [10.976, 0.457, 13.456], [8.26, 10.439, 5.97], [7.022, 1.225, 0.956], [5.805, 11.433, 13.183], [8.867, 13.948, 6.327], [3.981, 7.501, 9.184], [3.227, 7.418, 12.808], [6.201, 11.891, 5.733], [12.533, 0.539, 4.919], [10.516, 5.178, 8.103], [9.853, 6.19, 5.811], [13.071, 10.976, 9.433], [2.811, 2.156, 10.287], [7.368, 11.031, 2.191], [10.806, 10.299, 6.506], [12.511, 7.811, 7.899], [13.385, 10.606, 5.654]], "Se": [[7.796, 4.331, 2.672], [3.874, 3.658, 1.275], [7.502, 8.632, 7.336], [8.953, 6.387, 13.685], [4.622, 4.616, 4.958], [0.252, 9.211, 8.377], [4.855, 5.269, 8.56], [8.267, 9.366, 3.736], [13.537, 8.467, 12.572], [6.637, 9.59, 0.4], [0.625, 8.99, 4.075], [10.616, 0.096, 11.018], [4.537, 11.132, 7.346], [12.707, 5.76, 9.01], [2.924, 1.097, 8.126], [8.99, 0.902, 4.094], [5.507, 6.986, 2.13], [13.848, 2.343, 6.256], [1.403, 12.148, 5.863], [4.527, 8.558, 4.99], [3.944, 12.092, 0.426], [7.84, 11.957, 9.538], [10.816, 4.306, 4.514], [10.953, 2.799, 8.414], [12.123, 7.39, 5.573], [7.639, 3.735, 6.586], [10.575, 8.922, 8.594], [1.081, 12.366, 2.215]], "Te": [[11.994, 4.301, 12.488], [1.069, 12.456, 10.028], [1.684, 5.955, 6.874], [0.505, 4.951, 3.256], [3.879, 0.733, 12.164], [11.639, 12.499, 7.83], [7.278, 1.831, 9.897], [2.523, 1.323, 3.704], [2.663, 9.686, 11.464], [0.175, 2.46, 10.254], [5.859, 4.445, 12.062], [5.42, 12.344, 3.301], [8.779, 5.61, 10.034], [9.703, 9.557, 11.97], [11.79, 7.47, 1.943], [12.33, 1.523, 2.424], [6.245, 8.253, 10.68], [6.18, 0.162, 6.624], [2.028, 7.732, 1.047], [9.238, 12.478, 0.889], [12.621, 12.049, 13.506], [1.748, 5.788, 11.37], [1.175, 2.947, 14.024], [8.959, 2.505, 13.67], [11.841, 11.561, 3.514]]}}, "structure_relaxed_by_dft": {"cubic_cell_side_angstrom": 14.192, "positions_angstrom": {"Ge": [[12.133, 10.424, 11.792], [14.078, 5.274, 6.345], [5.101, 8.716, 7.266], [10.376, 4.474, 0.782], [0.406, 9.848, 0.161], [2.463, 11.04, 3.601], [0.467, 13.677, 4.148], [0.053, 0.533, 8.368], [7.443, 13.352, 13.409], [5.775, 7.07, 13.167], [9.88, 3.093, 10.958], [13.367, 1.921, 12.937], [3.208, 6.738, 4.207], [5.265, 10.51, 11.01], [3.703, 4.41, 10.46], [1.691, 2.886, 6.216], [8.426, 13.732, 11.059], [5.555, 4.681, 2.853], [5.227, 2.368, 13.77], [9.59, 8.726, 0.532], [10.597, 6.863, 11.885], [13.987, 5.935, 0.836], [0.535, 2.636, 2.517], [6.709, 7.347, 4.349], [0.766, 13.529, 12.63], [5.504, 12.567, 9.405], [8.872, 3.27, 4.657], [13.245, 9.704, 2.258], [8.846, 1.94, 7.783], [2.068, 11.474, 13.362], [11.168, 0.415, 13.389], [8.26, 10.52, 6.088], [7.032, 1.047, 0.85], [5.87, 11.389, 13.26], [8.8, 14.038, 6.363], [3.56, 7.334, 8.816], [3.25, 7.434, 12.786], [6.179, 11.972, 5.911], [12.368, 0.349, 4.775], [10.67, 5.223, 8.183], [10.114, 6.269, 5.873], [13.047, 11.157, 9.544], [2.688, 2.147, 10.247], [7.381, 11.035, 2.246], [10.84, 10.245, 6.491], [12.624, 7.918, 8.04], [13.527, 10.583, 5.606]], "Se": [[7.936, 4.454, 2.806], [4.056, 3.426, 1.476], [7.491, 8.699, 7.438], [8.997, 6.402, 13.806], [4.631, 4.804, 5.031], [0.211, 9.411, 8.536], [4.682, 5.152, 8.463], [8.353, 9.454, 3.793], [13.568, 8.628, 12.511], [6.647, 9.561, 0.446], [0.705, 9.102, 3.891], [10.785, 14.145, 10.958], [4.493, 11.105, 7.505], [12.885, 5.83, 9.131], [2.62, 1.089, 8.052], [9.002, 0.982, 4.17], [5.569, 6.928, 2.128], [13.538, 2.104, 6.258], [1.427, 12.16, 5.791], [4.715, 8.819, 4.876], [4.012, 12.087, 0.416], [7.967, 11.985, 9.497], [10.998, 4.293, 4.679], [11.022, 2.803, 8.509], [12.464, 7.301, 5.707], [7.74, 3.796, 6.702], [10.611, 8.919, 8.656], [1.15, 12.606, 2.109]], "Te": [[12.106, 4.38, 12.792], [1.015, 12.582, 10.094], [1.885, 7.121, 6.617], [0.543, 5.072, 3.438], [3.746, 0.633, 12.079], [11.797, 12.524, 7.658], [7.405, 1.813, 10.051], [2.386, 1.37, 4.004], [2.76, 9.717, 11.442], [0.062, 2.556, 10.391], [5.76, 4.443, 12.124], [5.712, 12.648, 3.444], [8.895, 5.605, 10.106], [9.666, 9.582, 12.028], [11.87, 7.513, 1.912], [12.403, 1.564, 2.346], [6.347, 8.132, 10.756], [6.097, 0.207, 6.758], [2.002, 7.795, 0.921], [9.263, 12.418, 0.964], [12.71, 12.183, 13.623], [1.715, 5.824, 11.361], [1.286, 2.972, 0.052], [8.946, 2.421, 13.748], [11.924, 11.59, 3.503]]}}, "run_times": ["melt and quench on a learned NEP in LAMMPS, and an anneal on PET-MAD-S 1.6, 6 runs (100 atoms): 1,169 to 1,433 s each on 4 vCPUs (AMD EPYC).", "r²SCAN+rVV10 relaxation in VASP, 6 runs (100 atoms): 420 to 2,154 s each on 16 vCPUs (AMD EPYC, Intel Xeon).", "r²SCAN response to a field in VASP, with no result, 2 runs: 71 to 86 s each on 16 vCPUs (AMD EPYC, Intel Xeon).", "r²SCAN+rVV10 elastic constants in VASP, 6 runs (100 atoms): 678 to 1,641 s each on 16 vCPUs (AMD EPYC, Intel Xeon).", "HSE06 levels in VASP, 4 runs (100 atoms): 171 to 275 s each on 16 vCPUs (AMD EPYC, Intel Xeon).", "r²SCAN optical spectrum in VASP, 4 runs (100 atoms): 574 to 802 s each on 16 vCPUs (AMD EPYC).", "r²SCAN response to a field in VASP, 2 runs (100 atoms): 1,904 to 4,214 s each on 16 vCPUs (AMD EPYC).", "r²SCAN+rVV10 force constants in VASP, 2 runs (100 atoms): 427 to 627 s each on 16 vCPUs (AMD EPYC, Intel Xeon)."]}